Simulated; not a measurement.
{"formula": "Li2PbGeS4", "space_group": "I-42m", "property": "elastic stiffness", "method": {"name": "r²SCAN, from the stresses under strains of about 1% with the atoms relaxed, at 0 K", "program": "dft", "known_error": "In our tests of r²SCAN on semiconductors and insulators without moments, the bulk modulus was typically 6% from the measured one (167 crystals), and the shear modulus 4%, mostly too high (57)."}, "notes": ["The constants are the independent ones, in Voigt's notation, with x along a and y in the plane of a and b.", "The first three moduli are a polycrystal's, as Hill's means of Reuss's and Voigt's bounds, and they give the sound speeds and the Debye temperature. The hydrostatic bulk modulus is a single crystal's, in the limit of zero pressure. The minimum conductivity is Cahill's estimate of what vibrations alone would carry in the same solid fully disordered, at high temperature, and isn't the crystal's.", "An elastically stable crystal can still have unstable vibrations.", "The values leave out spin–orbit coupling.", "The remaining notes are on the crystal's structure and ground state.", "The gap in r²SCAN is typically 20 to 30% too narrow, by our tests.", "With spin–orbit coupling a gap in r²SCAN is usually too narrow, so it needn't be nearer the real one than the gap without."], "caution": "Some of these results are doubtful; see the notes after them.", "structure": {"cell": {"a": 6.523, "c": 7.872}, "sites": [["Li", "4d", 0, 0.5, 0.25], ["Pb", "2a", 0, 0, 0], ["Ge", "2b", 0, 0, 0.5], ["S", "8i", 0.197, 0.197, 0.3388]], "relaxed_in": "r²SCAN", "starting_structure": "a measured one from the Crystallography Open Database"}, "values": {"bulk_modulus_GPa": 41.4, "shear_modulus_GPa": 19.8, "young_modulus_GPa": 51.1, "poisson_ratio": 0.29, "elastically_stable": true, "elastic_constants_GPa": {"C11": 73.5, "C12": 22.4, "C13": 32.7, "C33": 51.6, "C44": 20.3, "C66": 25.7}, "density_g_per_cm3": 4.18, "hydrostatic_bulk_modulus_GPa": 41.2, "bulk_modulus_bounds_GPa": [41.2, 41.6], "shear_modulus_bounds_GPa": [18.9, 20.6], "universal_anisotropy_index": 0.48, "bulk_over_shear_modulus": 2.09, "young_moduli_along_x_y_z_GPa": [52.7, 52.7, 29.3], "linear_compressibilities_along_x_y_z_per_TPa": [6.73, 6.73, 10.9], "longitudinal_sound_speed_km_per_s": 4.02, "transverse_sound_speed_km_per_s": 2.17, "mean_sound_speed_km_per_s": 2.43, "debye_temperature_K": 262, "minimum_lattice_thermal_conductivity_W_per_m_K": 0.61}, "measured": ["Measured: density 4.244 g/cm³ (tetragonal, 173 K, calculated from X-ray cell)."], "ground_state": {"method": "r²SCAN", "program": "dft", "energy_above_hull_meV_per_atom": 0, "magnetic_order": "none"}, "notes_on_the_results": {"notes": ["The constants are rough, as the different strains' results disagree by up to 6 GPa."]}, "run_times": {"this_property": ["r²SCAN relaxation in a fixed cell for the elastic constants, 2 runs (8 atoms, 5×5×5 k-mesh): 12 s (6 steps) and 18 s (7 steps) on 16 vCPUs (AMD EPYC).", "r²SCAN relaxation in a fixed cell for the elastic constants, 3 runs (8 atoms, 5×5×5 k-mesh): from 9 s (1 step) to 33 s (6 steps) on 4 vCPUs (AMD EPYC), summing to 73 s.", "Together these used 13 vCPU-minutes."]}}